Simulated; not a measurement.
{"formula": "Sc2WO6", "space_group": "P4_2/mnm", "property": "point defect", "of": {"defect": "N on O's site", "site": ["O", "8j", 0.3102, 0.3102, 0.347]}, "method": {"name": "HSE06 supercell at one k-point, with the atoms held where r²SCAN left them after a search in PBEsol, and corrected for its size, with a higher spin's energy counted from its closed shell's by a second code", "program": "VASP 6.6.1, with our DFT code for the band gap and the permittivities, our DFT code for the energy of a higher spin against its closed shell, and pydefect 0.10.1 for the correction", "known_error": "Only two deep acceptors' levels were checked, which were 0.06 and 0.13 eV deeper than measured. None of those checks against measurement had a state whose energy was counted from its closed shell's by a second code, as one is here."}, "notes": ["In such a compound of W, HSE06's gap may be too wide as well as too narrow, and the levels' depths err with it.", "The remaining notes are on the crystal's structure and ground state.", "The gap in r²SCAN is typically 20 to 30% too narrow, by our tests.", "With spin–orbit coupling a gap in r²SCAN is usually too narrow, so it needn't be nearer the real one than the gap without."], "caution": "Some of these results are doubtful; see the notes after them.", "values": {"host_band_gap_eV": 3.93, "stable_charges": null, "transition_levels": [{"charges": "+1/0", "above_valence_band_eV": null, "below_conduction_band_eV": null}, {"charges": "0/-1", "above_valence_band_eV": 1.21, "below_conduction_band_eV": 2.72}]}, "structure": {"cell": {"a": 4.755, "c": 9.333}, "sites": [["Sc", "4e", 0, 0, 0.3336], ["W", "2a", 0, 0, 0], ["O", "4f", 0.2875, 0.2875, 0], ["O", "8j", 0.3102, 0.3102, 0.347]], "relaxed_in": "r²SCAN", "starting_structure": "a calculated one from the Alexandria database"}, "ground_state": {"method": "r²SCAN", "program": "our DFT code", "energy_above_hull_meV_per_atom": 9, "magnetic_order": "none"}, "notes_on_the_results": {"notes": ["Charges from +1 to −1 were calculated, in a supercell of 72 atoms whose images lie 9.5 Å apart. There, at one mean-value k-point, away from Γ, VASP relaxed nine defect structures with PBEsol, and then, with r²SCAN, the best at each charge that the defect held. A relaxation stops, often at its first step in the second functional, once it is predicted to gain under 4 meV more in the first or 8 meV in the second, and that gain is counted. One that runs out of steps may have up to 50 meV left. The size correction (after Kumagai and Oba) uses a static permittivity of 34. Of two sites it is on the one that is lowest at a charge of −1, by 0.09 eV in PBEsol. Its other charges were started only there, and on another site its levels may differ.", "VASP then ran HSE06 on four of the defect's structures and on the perfect cell, with the atoms held. Those are the states that were stable in r²SCAN or might become so, and the hybrid hasn't tested any other charge. The valence-band top is the perfect cell's highest level, moved by r²SCAN's step from its k-point to the true top, and the gap of 3.9 eV is HSE06's by our DFT code. These values leave out spin–orbit coupling, which narrows the ground state's gap by 0.10 eV.", "The level (0/−1) lies 1.21 eV above the valence-band top and 2.72 eV below the conduction-band bottom.", "At a charge of −1, it has 1 W at 1.79 Å and 2 Sc at 2.12 to 2.15 Å, where O had 1 W at 1.92 Å and 2 Sc at 2.10 Å. At a charge of 0, with one unpaired electron and 61% of the atoms' spin on one N, it has 1 W at 1.92 Å and 2 Sc at 2.16 to 2.23 Å, where O had 1 W at 1.92 Å and 2 Sc at 2.10 Å. At a charge of +1, with two unpaired electrons and 73% of the atoms' spin on one N, it has 1 W at 2.08 Å and 2 Sc at 2.18 to 2.40 Å, where O had 1 W at 1.92 Å and 2 Sc at 2.10 Å.", "Where a closed shell's last filled and first empty orbitals lay close in energy and were at least partly localised, our DFT code relaxed it in r²SCAN both without spin and as a triplet. For the charge of +1, where they lay 0.27 eV apart, the triplet was then relaxed in VASP too, and there it lies 0.62 eV lower than the closed shell, and so takes its place. Our DFT code then ran HSE06 on both spins, each held at its own structure in r²SCAN. The higher spin's energy is VASP's for the closed shell plus our DFT code's difference, and its atoms' spins are our DFT code's, by Hirshfeld's partition. In HSE06 the triplet at +1 is 1.22 eV lower than the closed shell, and takes its place. No state with opposed spins and no net moment was sought.", "At a charge of −1, HSE06 leaves a force of 0.8 eV/Å, net of any in the perfect cell, on an atom, so that state might gain up to some tenths of an eV by relaxing.", "Each charge's spin was chosen at a k-point that splits degenerate levels, and in PBEsol unless another came close there or a triplet was run as above, so a higher one may be the true one. Only the nearest neighbours are listed, so longer bonds may be left out.", "With two or more holes, this defect may have a lower structure than the search found, since the atoms around it can then bond or move in more ways than were tried. So the values that this is likeliest to change aren't given, and the others are for the structures that were found.", "The remaining notes are on the crystal's structure and ground state.", "The crystal lies 9 meV per atom above another structure of this formula, one built by analogy with a form of Sc₂TeO₆, in space group P321."]}, "run_times": {"this_property": ["Our DFT code, r²SCAN single point (18 atoms, 75 k-points): 6 s on 4 vCPUs (AMD EPYC).", "Our DFT code, HSE06 single point with band energies (18 atoms, 75 k-points, bands at 3 k-points): 92 s on 16 vCPUs (AMD EPYC).", "Our DFT code, r²SCAN single point with band energies (18 atoms, 108 k-points, bands at 4 k-points): 9 s on 4 vCPUs (AMD EPYC).", "Our DFT code, r²SCAN DFPT Γ-point phonons, permittivity and Born charges with their ground state (18 atoms, 64 k-points, further k-points of its own for the field's response): 36 s on 16 vCPUs (AMD EPYC).", "pydefect, finite-size charge corrections, 21 runs: 2 to 4 s each on 4 vCPUs (AMD EPYC), summing to 64 s.", "Our DFT code, r²SCAN relaxation of a supercell's atoms, to compare its spins, 2 runs (72 atoms, 1 k-point): 2.3 min (4 steps) and 8.3 min (spin-polarised, 7 steps) on 4 vCPUs (Intel Xeon).", "Our DFT code, HSE06 single point of a supercell, to compare its spins, 2 runs (72 atoms, 1 k-point): 4.2 min and 7.1 min (spin-polarised) on 4 vCPUs (Intel Xeon).", "Its runs, timed or not, include those on the perfect crystal, and the semilocal search for the defect's structures."]}}